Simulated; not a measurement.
{"formula": "LaTcO4Br", "space_group": "C2/m", "property": "effective masses", "method": {"name": "r²SCAN without spin–orbit coupling or phonons, as the bare bands' conductivity masses, averaged over each edge's carriers at 300 K", "program": "The DFT code and BoltzTraP2 26.3.1"}, "notes": ["A carrier's mass is the harmonic mean over directions.", "The distance to the next band is the least at one k-point, among the states within 0.1 eV of the edge.", "The moments are held in their order, which a real crystal may have lost at 300 K. Another order, even of nearly the same energy, can halve or double a heavy mass.", "Values are capped at 50 mₑ. A heavier mass is only rough, and the interpolation's noise can make it far too light.", "The remaining notes are on the crystal's structure and ground state.", "r²SCAN can choose the wrong magnetic order, or give one to a crystal that really has none."], "caution": "Some of these results are doubtful; see the notes after them.", "values": {"electron_mass_mₑ": 4.8, "electron_masses_by_direction_mₑ": {"along a": 2.7, "along b": 5.0, "normal to the ab plane": 18}, "electron_density_of_states_mass_mₑ": 3.7, "effective_density_of_conduction_states_at_300_K_per_cm3": 1.8e+20, "distance_to_the_next_conduction_band_of_its_spin_eV": 0.2, "hole_mass_mₑ": "over 50", "hole_masses_by_direction_mₑ": {"along a": 41, "along b": "over 50", "normal to the ab plane": "over 50"}, "hole_density_of_states_mass_mₑ": 17, "effective_density_of_valence_states_at_300_K_per_cm3": 1.8e+21, "distance_to_the_next_valence_band_of_its_spin_eV": 0.0}, "structure": {"cell": {"a": 10.866, "b": 7.383, "c": 7.1, "beta": 103.26}, "sites": [["La", "4i", 0.2276, 0, 0.1171], ["Tc", "4i", 0.3693, 0, 0.7246], ["O", "4i", 0.2885, 0, 0.4853], ["O", "4i", 0.468, 0, 0.2201], ["O", "8j", 0.1884, 0.3232, 0.1407], ["Br", "4i", 0.0193, 0, 0.7525]], "relaxed_in": "r²SCAN", "starting_structure": "a calculated one from the Alexandria database"}, "ground_state": {"method": "r²SCAN", "program": "dft", "energy_above_hull_meV_per_atom": 25, "magnetic_order": "antiferromagnetic", "kind_of_order_is_decided_in_this_method": false}, "notes_on_the_results": {"notes": ["Holes: 40.9 mₑ along a, 88 along b and 220 normal to the ab plane, with a harmonic mean of 74. Their density-of-states mass, with all bands and valleys, is 17.0 mₑ. At the edge's own wavevector, the next band of its spin lies 0.08 eV lower. Among the states within 0.1 eV of the edge, that vertical distance falls to zero.", "The gap of these bands, 0.50 eV, is well under HSE06's, 1.79, so their edges may be other states than the real ones, or have other shapes.", "The magnetic cell is twice as large as the crystal's primitive cell. That folds the bands, so the next band can be the same one, brought from another wavevector.", "The remaining notes are on the crystal's structure and ground state.", "The magnetic order is undecided, since the lowest states are too close to rank with confidence.", "The gap depends on the order: in r²SCAN and on the same k-points, another state, with a net moment of 1.0 μB per formula unit, has a gap that is 0.16 eV narrower.", "Without a U, the gap in r²SCAN of a compound with moments on an open d shell can be several times too narrow."], "on_the_method": {"known_error": "We have no test on magnets or on bands as narrow as its electrons' and holes', whose masses depend strongly on the functional, and whose real carriers often hop as small polarons."}}, "run_times": {"this_property": ["r²SCAN single point with band energies, 4 runs (28 atoms, 72 k-points, spin-polarised): from 51 s (bands at 30 k-points) to 3.6 min (bands at 320 k-points) on 16 vCPUs, summing to 7.6 min.", "BoltzTraP2, band interpolation and Boltzmann transport (28 atoms, 10 bands, 166 irreducible k-points): 3 s on 4 vCPUs (Intel Xeon).", "Together these used 2.0 vCPU-hours."]}}